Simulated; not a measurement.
{"formula": "Pa2H2SeS2", "space_group": "R-3m", "property": "relaxed structure and formation energy", "method": {"name": "r²SCAN+rVV10", "program": "dft", "known_error": "On compounds of Pa to Cm in our tests, with or without rVV10, it missed over 50 measured formation enthalpies by 0.07 to 0.08 eV per atom and 147 volumes by 2.2% on average. Its competing phases and elements may have used any of our builds. Put on one zero, their energies agreed within 0.13 meV per atom in nine of ten, but about one magnetic run in fifty ended in another state."}, "notes": ["The values with spin–orbit coupling rest on a further run, with no atom moved and the spins started along c. All the others leave it out. With Pa to Cm we haven't tested the coupling's effect on the formation energy against measurement, and it can differ much between functionals and between programs.", "The hull is built from a list of measured and predicted phases of these elements, in the same method. Most of those were relaxed by a learned potential and then loosely by DFT, which in a few left the potential's cell as it was.", "In our tests the cohesive energies of Th to Cm missed by up to 1 eV per atom.", "The states at the Fermi level are averaged over about 0.1 eV.", "The formation energy leaves out zero-point energy, which matters with so much hydrogen.", "Our list of phases has no other structure of this formula, so none was compared.", "Few compounds of Pa have been made, so a missing competing phase is likelier than usual.", "A partly filled 5f shell has several states in r²SCAN, and a calculation can end in one that is up to 0.1 eV per atom above the lowest, with another gap and another ranking of the magnetic orders.", "The moments on protactinium are the spins alone, without the orbital moment, which opposes the spin and is usually as large or larger. The real moments on protactinium, and their order, may be quite different, or they may vanish.", "Protactinium has no stable isotope, so this crystal is radioactive.", "r²SCAN puts the filled 5f levels of protactinium too high and the empty ones too low, which can close a gap, and then makes its magnetic order unreliable.", "r²SCAN+rVV10 can give a metal moments that are too large, or that the real one lacks, and can choose the wrong order."], "caution": "Some of these results are doubtful; see the notes after them.", "values": {"formation_energy_eV_per_atom": -1.359, "energy_above_hull_meV_per_atom": 54, "cohesive_energy_eV_per_atom": 5.25, "band_gap_eV": 0.0, "states_at_fermi_level_per_eV_per_atom": 0.59, "unenhanced_sommerfeld_coefficient_mJ_per_K2_per_mol_of_atoms": 1.4, "density_g_per_cm3": 7.57, "volume_Å3_per_atom": 19.02, "magnetic_order": "ferromagnetic", "kind_of_order_is_decided_in_this_method": false, "net_moment_μB_per_formula_unit": 2.0, "formation_energy_with_spin_orbit_eV_per_atom": -1.365, "band_gap_with_spin_orbit_eV": 0.0, "states_at_fermi_level_with_spin_orbit_per_eV_per_atom": 0.76, "dimensions_of_bonding": 2, "is_polar": false, "nearest_neighbours_Å": {"Pa–H": 2.25, "Pa–S": 2.72, "H–Se": 2.93}, "neighbours": {"Pa": "3 H at 2.25 Å, 3 S at 2.72 Å and 3 Se at 3.04 Å", "H": "3 Pa at 2.25 Å", "Se": "6 H at 2.93 Å and 6 Pa at 3.04 Å", "S": "3 Pa at 2.72 Å"}, "shortest_distances_of_other_pairs_Å": {"Pa–Pa": 3.89}, "lowest_mixture_of_other_formulas": [{"formula": "Pa2HS3", "space_group": "Pnma", "share_of_atoms": 0.571, "formation_energy_eV_per_atom": -1.717, "structure_is_from": "Alexandria"}, {"formula": "PaHSe2", "space_group": "R3m", "share_of_atoms": 0.191, "formation_energy_eV_per_atom": -1.3, "structure_is_from": "Alexandria"}, {"formula": "PaH2Se", "space_group": "Pmmn", "share_of_atoms": 0.191, "formation_energy_eV_per_atom": -0.967, "structure_is_by_analogy": true}, {"formula": "H2", "space_group": "I4/mmm", "share_of_atoms": 0.048, "formation_energy_eV_per_atom": -0.004, "structure_is_from": "the Materials Project"}], "energy_above_that_mixture_meV_per_atom": 54}, "structure": {"cell": {"a": 3.886, "c": 30.542}, "sites": [["Pa", "6c", 0, 0, 0.266], ["H", "6c", 0, 0, 0.3951], ["Se", "3a", 0, 0, 0], ["S", "6c", 0, 0, 0.1175]], "relaxed_in": "r²SCAN+rVV10", "before_relaxation": {"source": "a calculated one from the Alexandria database", "space_group": "R-3m", "cell": {"a": 3.893, "c": 31.919}, "sites": [["Pa", "6c", 0, 0, 0.2697], ["H", "6c", 0, 0, 0.3925], ["Se", "3a", 0, 0, 0], ["S", "6c", 0, 0, 0.1119]]}}, "notes_on_the_results": {"notes": ["DFT reaches this structure both by itself and after a learned potential has taken the relaxation's first steps. No distortion of lower symmetry was looked for, except any that an order of spins or orbitals brings, so the crystal may be unstable against one.", "Through its 3 H, 3 Se and 3 S, Pa shares faces with 6 Pa, edges with 3 Pa, and corners with 3 Pa.", "The strongest bonds, judged by their lengths, form layers, and the shortest contact between those is S–S at 3.75 Å.", "The formation energy is relative to tetragonal Pa, H₂ molecules, trigonal Se and orthorhombic S₈.", "The magnetic order is undecided, since the lowest states are too close to rank with confidence.", "Spin–orbit coupling's change in the states at the Fermi level is so large that it may come from a sharp peak in the density of states, and is then unreliable."]}, "run_times": {"relaxation_and_ground_state": ["The learned potential PET-MAD, first guess at the structure, which DFT may not use (7 atoms): 9 s on 4 vCPUs (AMD EPYC).", "r²SCAN+rVV10 single point, 12 runs (7 atoms): from 7 s (100 k-points, spin-polarised, light settings) to 15 s (512 k-points, spin-polarised, light settings) on 4 vCPUs (Intel Xeon), summing to 2.4 min.", "r²SCAN+rVV10 single point, 3 runs (spin-polarised, light settings): from 6 s (14 atoms, 169 k-points) to 31 s (28 atoms, 128 k-points) on 16 vCPUs (Intel Xeon), summing to 45 s.", "r²SCAN+rVV10 relaxation, 6 runs (spin-polarised): from 14 s (7 atoms, 432 k-points, 8 steps) to 56 s (28 atoms, 80 k-points, 7 steps) on 16 vCPUs, summing to 2.9 min.", "r²SCAN+rVV10 relaxation (7 atoms, 98 k-points, spin-polarised, 5 steps): 18 s on 4 vCPUs (Intel Xeon).", "r²SCAN+rVV10 single point, 4 runs (14 atoms, 196 k-points, spin-polarised, light settings): 21 to 51 s each on 16 vCPUs, summing to 2.5 min.", "r²SCAN+rVV10 single point with band energies, 3 runs (7 atoms, 800 k-points, spin-polarised): from 7 s (bands at 29 k-points) to 13 s (bands at 208 k-points) on 16 vCPUs (Intel Xeon), summing to 30 s.", "r²SCAN+rVV10 single point with density of states (7 atoms, 169 k-points, 1,352-point k-mesh for the density of states, spin-polarised): 9 s on 16 vCPUs (AMD EPYC).", "r²SCAN+rVV10+SOC single point with density of states (7 atoms, 169 k-points, 1,352-point k-mesh for the density of states): 20 s on 16 vCPUs (Intel Xeon).", "Together these used 2.1 vCPU-hours."]}}